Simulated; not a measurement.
{"formula": "PdVTe2", "space_group": "Pmna", "property": "Bader charges", "method": {"name": "r²SCAN+rVV10, with Bader's analysis of the density", "program": "our DFT code", "known_error": "In our tests on over 100 crystals, our DFT code's and VASP's mean charges of an element differed by 0.01 e in the median, and by about 0.3 e at most, in perchlorates, where our DFT code's match a calculation with all the electrons."}, "notes": ["A Bader charge is not an oxidation state: in a salt it's usually smaller, and in an alloy it also counts how the atoms share the space.", "Our own script averages the atoms' charges, and gives any maximum of the density on a bond between two like atoms of a non-metal or metalloid to those atoms.", "Electrons between the atoms, as in an electride, count as an atom's unless the density has a maximum there.", "The values leave out spin–orbit coupling.", "The remaining notes are on the crystal's structure and ground state.", "A non-collinear magnetic order, of which none was calculated, may be lower.", "r²SCAN+rVV10 can give a metal moments that are too large, or that the real one lacks, and can choose the wrong order."], "caution": "The crystal's structure or ground state is in some doubt; see the notes after the results.", "values": {"mean_charges_e": {"Pd": -0.52, "V": 1.13, "Te": -0.31}, "mean_basin_volumes_Å3": {"Pd": 18.1, "V": 12.0, "Te": 32.1}}, "structure": {"cell": {"a": 8.427, "b": 7.178, "c": 6.237}, "sites": [["Pd", "4h", 0, 0.1343, 0.1555], ["V", "4e", 0.2872, 0, 0], ["Te", "4g", 0.25, 0.3303, 0.25], ["Te", "4h", 0, 0.2189, 0.7304]], "relaxed_in": "r²SCAN+rVV10", "starting_structure": "a calculated one, made by putting other elements into a structure from the Materials Project or the Crystallography Open Database and relaxing it with the learned potential PET-OMat"}, "ground_state": {"method": "r²SCAN+rVV10", "program": "our DFT code", "energy_above_hull_meV_per_atom": 142, "magnetic_order": "antiferromagnetic"}, "notes_on_the_results": {"notes": ["The remaining notes are on the crystal's structure and ground state.", "Against the structure on which the magnetic orders were first compared, the lowest one's relaxation strains the crystal by up to 1.3% and shifts atoms by up to 0.08 Å."]}, "run_times": {"this_property": ["Our DFT code, r²SCAN+rVV10 single point with Bader charges (16 atoms, 256 k-points, spin-polarised): 5.2 min on 16 vCPUs (Intel Xeon)."]}}